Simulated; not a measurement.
{"formula": "AgBr", "space_group": "Fm-3m", "property": "an insulator's onset of absorption, refractive index and limiting solar efficiency", "method": {"name": "an absorption spectrum, starting from the crystal as relaxed in r²SCAN", "program": "dft", "settings": {"gap": "own", "wavelength": 589, "thickness": 500}, "run_in": "r²SCAN", "by_quantity": ["optical gap: r²SCAN with independent particles and r²SCAN's gap, where absorption reaches 1 per μm; by direct transitions alone, 1.91 eV above the indirect gap", "birefringence: r²SCAN with independent particles and r²SCAN's gap, at 589 nm; in size", "birefringence: r²SCAN with independent particles and r²SCAN's gap, at long wavelengths; in size", "electronic permittivity: r²SCAN with independent particles and r²SCAN's gap", "refractive index: r²SCAN with independent particles and r²SCAN's gap, at 589 nm", "refractive index: r²SCAN with independent particles and r²SCAN's gap, at long wavelengths"], "in_general": "Direct transitions are summed as independent particles, usually on r²SCAN's bands, and all are moved by one shift, to the chosen method's least direct gap. Excitons, local fields, phonons and spin–orbit coupling are left out. Abbe numbers are typically a quarter too high, and absorption near the edge is often only half the measured. The DFT code gives the shifted dielectric function and the gap's transitions, from few k-points, since it interpolates by k·p theory. Our own scripts work out the absorption, indices, Kane energy and a film's limiting efficiency under NREL's ASTM G173 spectrum."}, "values": {"photon_energy_at_which_absorption_reaches_1_per_μm_in_eV": "3.2 (by direct transitions alone, 1.91 eV above the indirect gap)", "height_of_the_onset_of_absorption_above_the_band_gap_in_eV": 1.91, "Kane_energy_of_the_transition_across_the_least_direct_gap_in_eV": 3.71, "spread_of_the_onset_of_absorption_between_polarisations_in_eV": 0, "absorption_coefficient_at_589_nm_in_per_μm": 0, "limiting_solar_efficiency_of_a_film_500_nm_thick_in_%": 0.9, "refractive_index_at_589_nm": 2.45, "refractive_index_at_589_nm_if_that_lies_below_the_direct_gap": 2.45, "long-wave_refractive_index_by_independent_particles": 2.31, "electronic_permittivity_by_independent_particles": 5.36, "birefringence_at_589_nm": 0, "birefringence_at_589_nm_if_that_lies_below_the_direct_gap": 0, "long-wave_birefringence_by_independent_particles": 0, "Abbe_number": null}, "structure": {"cell": {"a": 5.785}, "sites": [["Ag", "4a", 0, 0, 0], ["Br", "4b", 0.5, 0.5, 0.5]], "relaxed_in": "r²SCAN", "starting_structure": "a measured one from the Crystallography Open Database"}, "notes_on_the_results": {"notes": ["Optical spectrum by independent particles, in the DFT code with r²SCAN, without excitons, local fields, phonons or spin–orbit coupling. The least direct gap is the same as in r²SCAN, 3.20 eV. The band gap in r²SCAN is 1.29 eV, and without phonons nothing is absorbed between the two.", "The transition across r²SCAN's least direct gap, at a point near k = (0.04, 0.04, 0), is allowed: its Kane energy 2|p|²/m is 3.71 eV, as a mean over polarisations. Another strong one lies only 0.08 eV higher, and isn't counted.", "Averaged over polarisations, absorption reaches 1 per μm (10⁴ cm⁻¹) at 3.20 eV, which is 1.91 eV above the band gap of 1.29 eV, and 10 per μm at 3.39 eV. At 589 nm (2.10 eV) there is none.", "Up to 10 eV, the mean ε₂ has peaks of 10 at 5.0 eV, 4.6 at 6.5 eV and 5.3 at 8.4 eV.", "With the ions held, the mean permittivity is 5.36 in the static limit, for a long-wave index of 2.31. At 589 nm the refractive index is 2.45. The index rises by 0.1240 from 656 to 486 nm, for an Abbe number of 11.7, which doesn't count, since with phonons the crystal would absorb some of that light across its indirect gap.", "Sunlight (AM1.5G) offers 36.0 mA/cm² above the band gap of 1.29 eV, of which a film 500 nm thick on a mirror, with no reflection at its front, absorbs 1.1 by direct transitions. With only the radiative loss of a perfect absorber with that gap, the film's efficiency would be 0.9%."]}, "run_times": {"this_calculation": ["r²SCAN single point with independent-particle optics, 2 runs (2 atoms, 7×7×7 k-mesh): 2 s (1 k-point for the optics, 5 empty bands) and 5 s (10 empty bands) on 4 vCPUs (Intel Xeon)."]}}